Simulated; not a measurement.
{"formula": "KAl2(PO4)2(OH)·4H2O", "space_group": "Pba2", "property": "lattice thermal conductivity", "of": {"temperature_K": 300}, "method": {"name": "the phonons' Boltzmann equation with three-phonon, four-phonon and isotope scattering, and wave-like tunnelling between branches, on forces from r²SCAN+rVV10", "program": "The DFT code, phono3py 4.13 and FourPhonon 1.3, with our own scripts for the force constants", "known_error": "In our tests near 300 K, some in PBEsol, crystals that were too anharmonic for this method or had imaginary modes came out at 0.3 to 4 times the measured value."}, "notes": ["The crystal is taken as perfectly ordered, and any mixing of its elements on one kind of site, as in a solid solution, would usually lower the conductivity, and greatly if their masses differ widely.", "An element's sites are numbered in the order in which the structure lists them.", "Wavevectors q are in the reciprocal axes of the conventional cell.", "The remaining notes are on the crystal's structure and ground state.", "The gap in r²SCAN+rVV10 is typically 20 to 30% too narrow, by our tests."], "caution": "Some of these results are doubtful; see the notes after them.", "structure": {"cell": {"a": 9.239, "b": 9.784, "c": 5.455}, "sites": [["K", "2a", 0, 0, -0.0121], ["Al", "4c", 0.143, 0.3916, 0.0412], ["H", "2b", 0, 0.5, 0.3631], ["H", "4c", 0.0153, 0.7354, 0.3512], ["H", "4c", 0.1501, 0.2217, 0.3891], ["H", "4c", 0.2091, 0.8759, 0.4342], ["H", "4c", 0.2381, 0.5325, 0.4114], ["P", "4c", 0.1466, 0.6744, 0.7867], ["O", "2b", 0, 0.5, 0.1868], ["O", "4c", 0.0195, 0.3294, 0.8025], ["O", "4c", 0.0753, 0.2425, 0.2644], ["O", "4c", 0.1854, 0.7045, 0.5169], ["O", "4c", 0.2141, 0.5361, 0.8564], ["O", "4c", 0.202, 0.7867, 0.9573], ["O", "4c", 0.2288, 0.9519, 0.3199]], "relaxed_in": "r²SCAN+rVV10", "starting_structure": "a calculated one from the Materials Project"}, "values": {"conductivity_W_per_m_K": null}, "ground_state": {"method": "r²SCAN+rVV10", "program": "dft", "energy_above_hull_meV_per_atom": 0, "magnetic_order": "none"}, "notes_on_the_results": {"notes": ["The conductivity isn't settled, since the calculation gives its phonons a mean width of 45.8% of their frequencies, counting none as over 100%, which is too wide for the method, whose limit is 8%. That width may be the method's error, since the crystal has stiff bonds, with phonons up to 3800 cm⁻¹, and where such bonds swing, as in a molecular ion, this method can overstate four-phonon scattering. Without four-phonon scattering, whose calculated rates are unsure once they are so high, the mean width would be 3.9%. The fitted force constants give no imaginary phonon.", "The mesh of phonons is too coarse for it. Much of the heat would pass by tunnelling between modes, which this method overestimates in a crystal of weakly bound layers, chains or molecules. The solution itself came to 1.43 W/(m K), as a mean over directions. That and the figures below may be far off, and count as no values. In our tests, crystals that were too anharmonic mostly came out at 0.4 to 0.9 times their measured conductivities, but CuI at 4 times. The force constants were fitted to the forces in 70 randomly displaced supercells, with Born charges found by perturbation theory with r²SCAN.", "By direction, the solution came to 1.37 W/(m K) along a, 1.30 along b and 1.61 along c. The lowest isn't settled, since much of it is tunnelling between modes, which this method overestimates across weakly bound layers or chains.", "The heat capacity is 2.38 MJ/(m³ K). In displacements as large as classical thermal motion's, the cubic forces are 15% of the harmonic ones. The strongest bonds set that figure, which says little of a loosely held atom. Over all the modes, most of which carry little heat, the phonons' widths are on average 45.8% of their frequencies, and would be 3.9% without four-phonon scattering. Four-phonon collisions make 36% of the scattering of those that carry the heat.", "Half of the heat is carried by phonons below 55 cm⁻¹, and nine tenths below 90, in a spectrum that reaches 3800 and whose widest gap runs from 1645 to 3192. Half is carried by free paths of over 22 nm, in modes that hold 0.15% of the heat capacity. Half is carried by phonons that are faster than 3.5 km/s, and half by those that live longer than 5.8 ps. These medians follow whichever modes still carry the heat, so more scattering can raise them.", "By frequency, 11% of the heat is carried below 40 cm⁻¹, and from there, in steps of 20 cm⁻¹, the shares are 60, 15, 5, 2, 1 and 1%, with 4% above 160. By branch, counted from the lowest at each wavevector, the first 6 carry 16, 36, 35, 0, 4 and 0%, and the other 156 together 9%.", "These are the 8 modes with the largest shares of the heat on this mesh of 63 wavevectors, each with its number of equivalent wavevectors, its frequency, speed and lifetime, and their joint share: branch 3 at q = (0, 0, 1/7), ×2, 57 cm⁻¹, 6.0 km/s, 13 ps, 28.0%; branch 2 at q = (0, 0, 1/7), ×2, 33 cm⁻¹, 3.6 km/s, 13 ps, 10.3%; branch 2 at q = (0, 1/3, 0), ×2, 51 cm⁻¹, 4.0 km/s, 6.4 ps, 9.7%; branch 1 at q = (1/3, 0, 0), ×2, 47 cm⁻¹, 3.4 km/s, 7.0 ps, 8.1%; branch 2 at q = (1/3, 0, 0), ×2, 52 cm⁻¹, 3.3 km/s, 4.7 ps, 5.2%; branch 3 at q = (1/3, 0, 0), ×2, 78 cm⁻¹, 5.4 km/s, 1.6 ps, 4.9%; branch 1 at q = (1/3, 0, 1/7), ×4, 58 cm⁻¹, 3.2 km/s, 2.6 ps, 4.2%; branch 2 at q = (0, 1/3, 1/7), ×4, 60 cm⁻¹, 3.6 km/s, 1.8 ps, 3.4%. The modes nearest Γ also stand for the longer waves that the mesh misses, so their shares, and those of the lowest frequencies, depend on the mesh. The four-phonon rates are sampled at random, so the lifetime and share of a mode that is scattered mostly that way can be far off.", "It would be 46% higher without four-phonon scattering, the same with one isotope of each element, and the same by relaxation times, which treat every collision as resisting the flow. Tunnelling between modes gives 59% of it, or 0.84 W/(m K), which is left out of the shares of the heat above. Our own correction for the longest sound waves, which phono3py's mesh samples poorly, gives 11% of the conductivity. In grains of 100 nm, whose walls scatter every phonon, it is 1.28 W/(m K), or 90% as much. That includes 0.84 W/(m K) of tunnelling, which was calculated again with the walls' scattering added to the modes' widths. Of the heat in those grains, tunnelling aside, half is carried below 56 cm⁻¹ and nine tenths below 107, and the lowest three branches carry 83%. Tunnelling isn't calculated again for the mean values without four-phonon scattering and with one isotope of each element, but is held at 0.84 W/(m K).", "By the fitted force constants, the lowest optical mode at Γ is 82 cm⁻¹, with 71% of its kinetic energy on O (25% on O6 and 14% on O4) and 19% on P; and the lowest mode of the waves that double the cell, at q = (0, 0, 1/2), is 61 cm⁻¹, with 68% of its kinetic energy on O (17% on O7 and 16% on O4) and 15% on K. A mode can be low because its atoms are heavy, so these shares needn't show which atom is held most loosely.", "At 300 K its phonons are strongly damped. Heat then also shifts their frequencies, which is left out, and can change the value by a third or more. The widths and the four-phonon share may be too high, and the conductivity too low, since the crystal has stiff bonds, with phonons up to 3800 cm⁻¹, and where such bonds swing, as in a molecular ion, this method can overstate four-phonon scattering. Hydrogen's zero-point motion is large, and its effect on the force constants is left out. In our test, r²SCAN gave LiH 1.5 times its measured conductivity, and NaH 3 times a pressed pellet's.", "A separate calculation of its harmonic spectrum, by frozen waves, found no imaginary mode at its own wavevectors."]}, "run_times": {"this_property": ["Drawing of randomly displaced supercells: 11 s on 4 vCPUs (Intel Xeon).", "r²SCAN+rVV10 single point, 74 runs: from 10 s (162 atoms, 4 k-points) to 45 s (270 atoms, 4 k-points) on 16 vCPUs, summing to 28 min.", "r²SCAN DFPT permittivity and Born charges with their ground state (54 atoms, 24 k-points, further k-points of its own for the field's response): 24 s on 16 vCPUs (AMD EPYC).", "phono3py and FourPhonon, phonon Boltzmann transport with three-phonon scattering and randomly sampled four-phonon processes, after a fit of force constants to given forces (54 atoms, 63 three-phonon q-points): 27 min on 16 vCPUs (AMD EPYC).", "Together these used 15 vCPU-hours."]}}